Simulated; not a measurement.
{"formula": "Sm2DyErN4", "space_group": "P2/m", "property": "band gap", "method": {"name": "HSE06, without phonons or spin–orbit coupling", "program": "our DFT code", "known_error": "In our tests on six semiconductors with 4f electrons in the core, HSE06's gap was narrower than the measured one, mostly an edge of absorption, by 0.35 eV on average and by up to 0.6."}, "notes": ["Real 4f levels can lie within the gap, and absorb light below it.", "Coordinates of k are in the reciprocal axes of the conventional cell.", "The remaining notes are on the crystal's structure and ground state.", "Sm, Dy and Er are calculated as trivalent, with their 4f electrons held in the core, so those moments and levels are left out. Their PAW files are pslibrary's, regenerated with an added f projector that was set by agreement with VASP.", "Sm's empty 4f level may really lie below the conduction band, and narrow the gap."], "structure": {"cell": {"a": 6.066, "b": 3.502, "c": 6.071, "beta": 109.46}, "sites": [["Sm", "1a", 0, 0, 0], ["Sm", "1e", 0.5, 0.5, 0], ["Dy", "1f", 0, 0.5, 0.5], ["Er", "1g", 0.5, 0, 0.5], ["N", "2m", 0.2486, 0, 0.7418], ["N", "2n", 0.2543, 0.5, 0.2591]], "relaxed_in": "r²SCAN", "starting_structure": "a calculated one from the Alexandria database"}, "values": {"band_gap_eV": 0.73, "gap_type": "direct", "valence_top_at": "Γ", "conduction_bottom_at": "Γ", "least_direct_gap_eV": 0.73}, "ground_state": {"method": "r²SCAN", "program": "our DFT code", "energy_above_hull_meV_per_atom": 16, "band_gap_eV": 0.25, "magnetic_order_without_4f_moments": "none"}, "notes_on_the_results": {"notes": ["The conduction bands are as low at the zone-boundary point k = (0.5, 0.5, −0.5), to within 0.01 eV."]}, "run_times": {"this_property": ["Our DFT code, HSE06 single point with band energies, 2 runs (8 atoms, 128 k-points): 3.8 min (bands at 1 k-point) and 5.0 min (bands at 5 k-points) on 16 vCPUs (Intel Xeon)."]}}